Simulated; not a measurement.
{"material": "amorphous Ta₀.₈Sr₀.₂O₂.₂ on GaN", "family": "amorphous insulators on GaN and silicon carbide", "design": {"channel": "GaN", "host": "Ta", "guest": "Sr", "share": 0.2, "nitrogen": 0}, "what": "one periodic stack of amorphous Ta₀.₈Sr₀.₂O₂.₂ and GaN(0001), with two interfaces", "formula": "Ga120Sr6Ta24H18N120O75", "method": "Quenched from the melt with the learned potential PET-MAD, and partly relaxed in r²SCAN with the channel's inner planes held. The barriers use this stack's line-up, HSE06 edges for the channel, and dielectric-dependent PBE0 edges for the vibrating glass. The channel is two mirrored halves, whose backs are capped with hydrogen and face each other across a gap.", "check_against_measurements": {"summary": "Barriers for holes were compared with 18 photoemission values from three groups, mostly of simple oxides on GaN. A change of insulator within one group's values was 0.63 eV off, against 1.03 eV for predicting no change, but among the metal oxides alone it was hardly better than predicting no change. Barriers for electrons failed the same check (1.6 eV off, no better than no change), and oxynitrides, the interface's own dipole and the other properties are unchecked.", "properties": {"barrier for holes": {"bar": "missed, with an error in a change of 0.63 eV, where 0.5 was allowed and predicting no change gives 1.03", "least_change_taken_as_resolved": "0.65 eV"}}, "failed": {"barrier for electrons": "an error in a change of 1.63 eV, against a bar of 0.50 and 1.60 for predicting no change"}}, "known_limit": "Against 12 measured cases on GaN and SiC, ten of this method's conduction edges were within about 0.8 eV, as often high as low. MgO's was about 3 eV too low, and that of an oxide of Al and Ti 1.5 eV too high. So a change in the barrier for electrons between insulators was no better than predicting none.", "caveats": ["By our own rule, a cell is partly crystallised if its cations' strongest Bragg peak is over half a perfect crystal's. Glassy ones have 0.15 to 0.4 of it, and some lie between.", "The hybrid's gaps of these glasses can miss those of real films by about 2 eV either way. Silica's is 9.9 eV against a measured 8.9 (Afanas'ev and Stesmans, 2000), and MgO's barriers on GaN are 2.3 eV for holes and 0.1 for electrons, against a measured 1.2 and 2.8 (Supardan and colleagues, 2019)."], "against_photoemission": "This very pair wasn't compared. In the check's Ta₂O₅ on GaN, the insulator's conduction edge over the channel's valence edge is 0.78 eV above one group's measured value, and the barrier for holes is 0.44 eV above one group's measured value. This design may miss by another amount.", "quench_ps": 13.8, "partly_crystallised": false, "strongest_bragg_peak_of_the_cations": 0.3, "barriers_ev": {"electrons": 1.649, "holes": 1.098}, "r2scan_gap_at_one_k_point_ev": 2.326, "largest_force_left_ev_angstrom": 0.103, "structure_from_learned_potential": {"lattice_angstrom": [[9.567, 5.524, 0.0], [-9.567, 5.524, 0.0], [0.0, 0.0, 46.089]], "sites_fractional": [["Ga", 0.9988, 0.4988, 0.6099], ["Ga", 0.1666, 0.8329, 0.6069], ["Ga", 0.0026, 0.0035, 0.6081], ["Ga", 0.168, 0.3329, 0.61], ["Ga", 0.3342, 0.6648, 0.607], ["Ga", 0.3361, 0.1667, 0.6102], ["Ga", 0.4968, 0.4952, 0.6092], ["Ga", 0.6701, 0.8349, 0.6075], ["Ga", 0.503, 0.0032, 0.6073], ["Ga", 0.6701, 0.3352, 0.6084], ["Ga", 0.8311, 0.6723, 0.6115], ["Ga", 0.8352, 0.1663, 0.6088], ["N", 0.1664, 0.665, 0.5953], ["N", 0.3348, 0.0011, 0.5946], ["N", 0.1724, 0.1691, 0.595], ["N", 0.3324, 0.4983, 0.5946], ["N", 0.501, 0.8342, 0.5946], ["N", 0.5017, 0.3309, 0.5951], ["N", 0.6627, 0.6636, 0.5954], ["N", 0.8342, 0.0007, 0.594], ["N", 0.6695, 0.1673, 0.5944], ["N", 0.8357, 0.5078, 0.5959], ["N", 0.9991, 0.8337, 0.5954], ["N", 0.0023, 0.3338, 0.5951], ["Ga", 0.1661, 0.6657, 0.5525], ["Ga", 0.3338, 0.001, 0.5523], ["Ga", 0.168, 0.1674, 0.5528], ["Ga", 0.333, 0.499, 0.5525], ["Ga", 0.5004, 0.8336, 0.5522], ["Ga", 0.5, 0.3325, 0.5528], ["Ga", 0.6662, 0.6657, 0.5529], ["Ga", 0.8335, 0.0006, 0.5521], ["Ga", 0.6676, 0.1669, 0.5523], ["Ga", 0.834, 0.5019, 0.5533], ["Ga", 0.9989, 0.8329, 0.5528], ["Ga", 0.0007, 0.3335, 0.5529], ["N", 0.0, 0.5, 0.5385], ["N", 0.1667, 0.8333, 0.5385], ["N", 0.0, 0.0, 0.5385], ["N", 0.1667, 0.3333, 0.5385], ["N", 0.3333, 0.6667, 0.5385], ["N", 0.3333, 0.1667, 0.5385], ["N", 0.5, 0.5, 0.5385], ["N", 0.6667, 0.8333, 0.5385], ["N", 0.5, 0.0, 0.5385], ["N", 0.6667, 0.3333, 0.5385], ["N", 0.8333, 0.6667, 0.5385], ["N", 0.8333, 0.1667, 0.5385], ["Ga", 0.0, 0.5, 0.4961], ["Ga", 0.1667, 0.8333, 0.4961], ["Ga", 0.0, 0.0, 0.4961], ["Ga", 0.1667, 0.3333, 0.4961], ["Ga", 0.3333, 0.6667, 0.4961], ["Ga", 0.3333, 0.1667, 0.4961], ["Ga", 0.5, 0.5, 0.4961], ["Ga", 0.6667, 0.8333, 0.4961], ["Ga", 0.5, 0.0, 0.4961], ["Ga", 0.6667, 0.3333, 0.4961], ["Ga", 0.8333, 0.6667, 0.4961], ["Ga", 0.8333, 0.1667, 0.4961], ["N", 0.1667, 0.6667, 0.4822], ["N", 0.3333, 1.0, 0.4822], ["N", 0.1667, 0.1667, 0.4822], ["N", 0.3333, 0.5, 0.4822], ["N", 0.5, 0.8333, 0.4822], ["N", 0.5, 0.3333, 0.4822], ["N", 0.6667, 0.6667, 0.4822], ["N", 0.8333, 1.0, 0.4822], ["N", 0.6667, 0.1667, 0.4822], ["N", 0.8333, 0.5, 0.4822], ["N", 0.0, 0.8333, 0.4822], ["N", 1.0, 0.3333, 0.4822], ["Ga", 0.1667, 0.6667, 0.4397], ["Ga", 0.3333, 1.0, 0.4397], ["Ga", 0.1667, 0.1667, 0.4397], ["Ga", 0.3333, 0.5, 0.4397], ["Ga", 0.5, 0.8333, 0.4397], ["Ga", 0.5, 0.3333, 0.4397], ["Ga", 0.6667, 0.6667, 0.4397], ["Ga", 0.8333, 1.0, 0.4397], ["Ga", 0.6667, 0.1667, 0.4397], ["Ga", 0.8333, 0.5, 0.4397], ["Ga", 0.0, 0.8333, 0.4397], ["Ga", 1.0, 0.3333, 0.4397], ["N", 0.0, 0.5, 0.4258], ["N", 0.1667, 0.8333, 0.4258], ["N", 0.0, 0.0, 0.4258], ["N", 0.1667, 0.3333, 0.4258], ["N", 0.3333, 0.6667, 0.4258], ["N", 0.3333, 0.1667, 0.4258], ["N", 0.5, 0.5, 0.4258], ["N", 0.6667, 0.8333, 0.4258], ["N", 0.5, 0.0, 0.4258], ["N", 0.6667, 0.3333, 0.4258], ["N", 0.8333, 0.6667, 0.4258], ["N", 0.8333, 0.1667, 0.4258], ["Ga", 0.0, 0.5, 0.3834], ["Ga", 0.1667, 0.8333, 0.3834], ["Ga", 0.0, 0.0, 0.3834], ["Ga", 0.1667, 0.3333, 0.3834], ["Ga", 0.3333, 0.6667, 0.3834], ["Ga", 0.3333, 0.1667, 0.3834], ["Ga", 0.5, 0.5, 0.3834], ["Ga", 0.6667, 0.8333, 0.3834], ["Ga", 0.5, 0.0, 0.3834], ["Ga", 0.6667, 0.3333, 0.3834], ["Ga", 0.8333, 0.6667, 0.3834], ["Ga", 0.8333, 0.1667, 0.3834], ["N", 0.1667, 0.6667, 0.3695], ["N", 0.3333, 1.0, 0.3695], ["N", 0.1667, 0.1667, 0.3695], ["N", 0.3333, 0.5, 0.3695], ["N", 0.5, 0.8333, 0.3695], ["N", 0.5, 0.3333, 0.3695], ["N", 0.6667, 0.6667, 0.3695], ["N", 0.8333, 1.0, 0.3695], ["N", 0.6667, 0.1667, 0.3695], ["N", 0.8333, 0.5, 0.3695], ["N", 0.0, 0.8333, 0.3695], ["N", 1.0, 0.3333, 0.3695], ["H", 0.3333, 1.0, 0.3473], ["H", 0.1667, 0.1667, 0.3473], ["H", 0.3333, 0.5, 0.3473], ["H", 0.5, 0.8333, 0.3473], ["H", 0.6667, 0.6667, 0.3473], ["H", 0.6667, 0.1667, 0.3473], ["H", 0.8333, 0.5, 0.3473], ["H", 0.0, 0.8333, 0.3473], ["H", 1.0, 0.3333, 0.3473], ["Ga", 0.9999, 0.5074, 0.9978], ["Ga", 0.1696, 0.8411, 0.0011], ["Ga", 0.9993, 0.0001, 0.0075], ["Ga", 0.1627, 0.331, 0.9975], ["Ga", 0.3345, 0.668, 0.9979], ["Ga", 0.3368, 0.1695, 0.0018], ["Ga", 0.5015, 0.5007, 0.9991], ["Ga", 0.663, 0.8337, 0.0006], ["Ga", 0.4999, 0.0023, 0.0005], ["Ga", 0.6674, 0.3363, 0.0005], ["Ga", 0.8331, 0.6679, 0.0001], ["Ga", 0.8297, 0.1686, 0.9978], ["N", 0.1688, 0.6704, 0.0126], ["N", 0.3352, 0.0031, 0.0148], ["N", 0.1666, 0.1685, 0.0139], ["N", 0.3305, 0.4978, 0.0118], ["N", 0.4966, 0.8324, 0.0142], ["N", 0.5021, 0.3372, 0.0152], ["N", 0.6666, 0.669, 0.0136], ["N", 0.8327, 0.0034, 0.0135], ["N", 0.6671, 0.1692, 0.0141], ["N", 0.8345, 0.5025, 0.014], ["N", 0.9995, 0.8342, 0.0156], ["N", 0.9983, 0.3368, 0.0114], ["Ga", 0.1672, 0.6665, 0.0556], ["Ga", 0.3341, 0.0003, 0.0568], ["Ga", 0.1685, 0.169, 0.057], ["Ga", 0.3332, 0.4999, 0.0552], ["Ga", 0.4987, 0.8327, 0.0562], ["Ga", 0.5013, 0.3347, 0.0567], ["Ga", 0.6665, 0.6665, 0.056], ["Ga", 0.8314, 0.0007, 0.0568], ["Ga", 0.6668, 0.1672, 0.0562], ["Ga", 0.8338, 0.4999, 0.0562], ["Ga", 0.9998, 0.8317, 0.0577], ["Ga", 0.9996, 0.3341, 0.055], ["N", 0.0, 0.5, 0.0702], ["N", 0.1667, 0.8333, 0.0702], ["N", 0.0, 0.0, 0.0702], ["N", 0.1667, 0.3333, 0.0702], ["N", 0.3333, 0.6667, 0.0702], ["N", 0.3333, 0.1667, 0.0702], ["N", 0.5, 0.5, 0.0702], ["N", 0.6667, 0.8333, 0.0702], ["N", 0.5, 0.0, 0.0702], ["N", 0.6667, 0.3333, 0.0702], ["N", 0.8333, 0.6667, 0.0702], ["N", 0.8333, 0.1667, 0.0702], ["Ga", 0.0, 0.5, 0.1127], ["Ga", 0.1667, 0.8333, 0.1127], ["Ga", 0.0, 0.0, 0.1127], ["Ga", 0.1667, 0.3333, 0.1127], ["Ga", 0.3333, 0.6667, 0.1127], ["Ga", 0.3333, 0.1667, 0.1127], ["Ga", 0.5, 0.5, 0.1127], ["Ga", 0.6667, 0.8333, 0.1127], ["Ga", 0.5, 0.0, 0.1127], ["Ga", 0.6667, 0.3333, 0.1127], ["Ga", 0.8333, 0.6667, 0.1127], ["Ga", 0.8333, 0.1667, 0.1127], ["N", 0.1667, 0.6667, 0.1266], ["N", 0.3333, 1.0, 0.1266], ["N", 0.1667, 0.1667, 0.1266], ["N", 0.3333, 0.5, 0.1266], ["N", 0.5, 0.8333, 0.1266], ["N", 0.5, 0.3333, 0.1266], ["N", 0.6667, 0.6667, 0.1266], ["N", 0.8333, 1.0, 0.1266], ["N", 0.6667, 0.1667, 0.1266], ["N", 0.8333, 0.5, 0.1266], ["N", 0.0, 0.8333, 0.1266], ["N", 1.0, 0.3333, 0.1266], ["Ga", 0.1667, 0.6667, 0.1691], ["Ga", 0.3333, 1.0, 0.1691], ["Ga", 0.1667, 0.1667, 0.1691], ["Ga", 0.3333, 0.5, 0.1691], ["Ga", 0.5, 0.8333, 0.1691], ["Ga", 0.5, 0.3333, 0.1691], ["Ga", 0.6667, 0.6667, 0.1691], ["Ga", 0.8333, 1.0, 0.1691], ["Ga", 0.6667, 0.1667, 0.1691], ["Ga", 0.8333, 0.5, 0.1691], ["Ga", 0.0, 0.8333, 0.1691], ["Ga", 1.0, 0.3333, 0.1691], ["N", 0.0, 0.5, 0.1829], ["N", 0.1667, 0.8333, 0.1829], ["N", 0.0, 0.0, 0.1829], ["N", 0.1667, 0.3333, 0.1829], ["N", 0.3333, 0.6667, 0.1829], ["N", 0.3333, 0.1667, 0.1829], ["N", 0.5, 0.5, 0.1829], ["N", 0.6667, 0.8333, 0.1829], ["N", 0.5, 0.0, 0.1829], ["N", 0.6667, 0.3333, 0.1829], ["N", 0.8333, 0.6667, 0.1829], ["N", 0.8333, 0.1667, 0.1829], ["Ga", 0.0, 0.5, 0.2254], ["Ga", 0.1667, 0.8333, 0.2254], ["Ga", 0.0, 0.0, 0.2254], ["Ga", 0.1667, 0.3333, 0.2254], ["Ga", 0.3333, 0.6667, 0.2254], ["Ga", 0.3333, 0.1667, 0.2254], ["Ga", 0.5, 0.5, 0.2254], ["Ga", 0.6667, 0.8333, 0.2254], ["Ga", 0.5, 0.0, 0.2254], ["Ga", 0.6667, 0.3333, 0.2254], ["Ga", 0.8333, 0.6667, 0.2254], ["Ga", 0.8333, 0.1667, 0.2254], ["N", 0.1667, 0.6667, 0.2393], ["N", 0.3333, 1.0, 0.2393], ["N", 0.1667, 0.1667, 0.2393], ["N", 0.3333, 0.5, 0.2393], ["N", 0.5, 0.8333, 0.2393], ["N", 0.5, 0.3333, 0.2393], ["N", 0.6667, 0.6667, 0.2393], ["N", 0.8333, 1.0, 0.2393], ["N", 0.6667, 0.1667, 0.2393], ["N", 0.8333, 0.5, 0.2393], ["N", 0.0, 0.8333, 0.2393], ["N", 1.0, 0.3333, 0.2393], ["H", 0.3333, 1.0, 0.2614], ["H", 0.1667, 0.1667, 0.2614], ["H", 0.3333, 0.5, 0.2614], ["H", 0.5, 0.8333, 0.2614], ["H", 0.6667, 0.6667, 0.2614], ["H", 0.6667, 0.1667, 0.2614], ["H", 0.8333, 0.5, 0.2614], ["H", 0.0, 0.8333, 0.2614], ["H", 1.0, 0.3333, 0.2614], ["Ta", 0.3275, 0.6762, 0.918], ["O", 0.3576, 0.4833, 0.7015], ["O", 0.0, 0.4557, 0.759], ["O", 0.1823, 0.8449, 0.6471], ["O", 0.9265, 0.8215, 0.7049], ["Ta", 0.4926, 0.8249, 0.6673], ["O", 0.5065, 0.4687, 0.7554], ["O", 0.3608, 0.1949, 0.963], ["O", 0.5865, 0.4621, 0.9044], ["Ta", 0.4908, 0.7732, 0.777], ["O", 0.3285, 0.3064, 0.9156], ["O", 0.8596, 0.1904, 0.8501], ["O", 0.6669, 0.6197, 0.7048], ["O", 0.1338, 0.2541, 0.8101], ["Ta", 0.0675, 0.8324, 0.7301], ["O", 0.338, 0.6575, 0.9575], ["O", 0.9983, 0.0318, 0.6464], ["O", 0.3725, 0.0003, 0.8105], ["O", 0.4417, 0.0605, 0.7269], ["O", 0.6288, 0.7597, 0.755], ["O", 0.3865, 0.9705, 0.8671], ["O", 0.1762, 0.3224, 0.6503], ["O", 0.4926, 0.99, 0.6485], ["Ta", 0.3318, 0.3342, 0.6763], ["O", 0.9227, 0.6946, 0.756], ["O", 0.782, 0.9526, 0.9132], ["O", 0.0505, 0.4173, 0.836], ["O", 0.1905, 0.7257, 0.9155], ["Ta", 0.5368, 0.7224, 0.8552], ["Ta", 0.8365, 0.3346, 0.6721], ["Ta", 0.5378, 0.1401, 0.8759], ["Ta", 0.1525, 0.3035, 0.9181], ["O", 0.6595, 0.2383, 0.8449], ["Ta", 0.5037, 0.3283, 0.9403], ["O", 0.1972, 0.9403, 0.7608], ["Ta", 0.4368, 0.4079, 0.8775], ["O", 0.3557, 0.7157, 0.857], ["O", 0.4593, 0.4472, 0.6476], ["Sr", 0.5947, 0.4159, 0.8009], ["O", 0.1594, 0.1922, 0.6956], ["Sr", 0.8505, 0.3407, 0.9251], ["O", 0.1992, 0.9672, 0.7013], ["Sr", 0.1686, 0.5535, 0.6899], ["O", 0.541, 0.7251, 0.8129], ["O", 0.3569, 0.6681, 0.6479], ["Sr", 0.9003, 0.708, 0.8571], ["O", 0.8514, 0.1834, 0.6489], ["Ta", 0.064, 0.2447, 0.8454], ["O", 0.3658, 0.6267, 0.7519], ["Ta", 0.6472, 0.986, 0.9377], ["Ta", 0.7962, 0.0133, 0.8744], ["O", 0.6202, 0.9283, 0.8539], ["O", 0.5706, 0.7753, 0.6978], ["O", 0.4605, 0.3041, 0.7012], ["O", 0.6845, 0.1101, 0.8978], ["Ta", 0.7679, 0.7884, 0.6822], ["Ta", 0.3022, 0.8317, 0.8348], ["O", 0.4478, 0.6048, 0.8925], ["Ta", 0.3894, 0.0202, 0.7699], ["O", 0.9443, 0.7406, 0.9078], ["O", 0.9929, 0.4827, 0.6495], ["Sr", 0.7061, 0.7042, 0.9253], ["Ta", 0.904, 0.5237, 0.7406], ["O", 0.6644, 0.8483, 0.6477], ["O", 0.5263, 0.5333, 0.8456], ["O", 0.1758, 0.4772, 0.9126], ["O", 0.4493, 0.2579, 0.8627], ["O", 0.6591, 0.848, 0.9611], ["O", 0.127, 0.287, 0.9582], ["O", 0.3586, 0.8412, 0.6906], ["O", 0.1043, 0.6935, 0.722], ["O", 0.8786, 0.4625, 0.8795], ["O", 0.8649, 0.6911, 0.9615], ["O", 0.5204, 0.2009, 0.9129], ["O", 0.3374, 0.1474, 0.6517], ["O", 0.8887, 0.4857, 0.7006], ["O", 0.7277, 0.793, 0.8689], ["O", 0.316, 0.7398, 0.7993], ["O", 0.4942, 0.8472, 0.9132], ["O", 0.7017, 0.3301, 0.6468], ["Ta", 0.9894, 0.1463, 0.676], ["O", 0.5141, 0.9964, 0.9614], ["O", 0.8, 0.1481, 0.9581], ["Ta", 0.5164, 0.5955, 0.7299], ["O", 0.8113, 0.7142, 0.65], ["O", 0.9765, 0.3007, 0.6937], ["O", 0.4806, 0.2126, 0.7696], ["Sr", 0.1763, 0.4778, 0.7892], ["Ta", 0.0316, 0.7155, 0.9394], ["O", 0.7147, 0.3956, 0.7499], ["O", 0.8411, 0.9884, 0.6933], ["O", 0.1526, 0.867, 0.9623], ["Ta", 0.3109, 0.9746, 0.6714], ["O", 0.9654, 0.0419, 0.8551], ["O", 0.829, 0.4978, 0.8212], ["O", 0.9985, 0.5402, 0.9577], ["O", 0.6643, 0.3446, 0.9604], ["O", 0.6809, 0.2317, 0.7012], ["Ta", 0.5605, 0.2538, 0.7257], ["O", 0.2287, 0.3328, 0.8698], ["Ta", 0.8605, 0.3802, 0.8447], ["O", 0.5233, 0.4954, 0.9596], ["O", 0.5222, 0.9528, 0.7685], ["O", 0.9819, 0.2, 0.8999], ["O", 0.1212, 0.7659, 0.8391]]}, "structure_after_r2scan": {"lattice_angstrom": [[9.567, 5.524, 0.0], [-9.567, 5.524, 0.0], [0.0, 0.0, 46.089]], "sites_fractional": [["Ga", 0.9991, 0.4998, 0.6098], ["Ga", 0.1656, 0.8343, 0.6075], ["Ga", 0.9979, 0.9998, 0.6096], ["Ga", 0.1649, 0.3317, 0.6096], ["Ga", 0.3321, 0.666, 0.6075], ["Ga", 0.3336, 0.1674, 0.6083], ["Ga", 0.4953, 0.4955, 0.6094], ["Ga", 0.667, 0.8339, 0.6092], ["Ga", 0.5015, 0.0035, 0.6069], ["Ga", 0.6693, 0.3358, 0.6079], ["Ga", 0.8326, 0.6697, 0.6091], ["Ga", 0.8333, 0.1684, 0.6091], ["N", 0.1656, 0.6668, 0.5953], ["N", 0.3334, 0.0011, 0.5942], ["N", 0.1656, 0.1654, 0.5952], ["N", 0.3303, 0.4988, 0.595], ["N", 0.5003, 0.8338, 0.5948], ["N", 0.501, 0.3325, 0.5947], ["N", 0.6617, 0.6645, 0.5956], ["N", 0.8315, 0.0004, 0.5951], ["N", 0.6684, 0.1681, 0.5943], ["N", 0.8359, 0.5056, 0.5949], ["N", 1.0, 0.8356, 0.5948], ["N", 0.0006, 0.3341, 0.5949], ["Ga", 0.166, 0.6662, 0.5526], ["Ga", 0.3333, 0.0005, 0.5521], ["Ga", 0.1662, 0.1664, 0.5528], ["Ga", 0.3327, 0.4992, 0.5526], ["Ga", 0.5005, 0.8334, 0.5524], ["Ga", 0.5003, 0.3332, 0.5525], ["Ga", 0.6657, 0.6662, 0.553], ["Ga", 0.8331, 0.0003, 0.5528], ["Ga", 0.6675, 0.1671, 0.5522], ["Ga", 0.8342, 0.5013, 0.5527], ["Ga", 0.9998, 0.8339, 0.5526], ["Ga", 0.0004, 0.3335, 0.5528], ["N", 0.0, 0.5, 0.5385], ["N", 0.1667, 0.8333, 0.5385], ["N", 0.0, 0.0, 0.5385], ["N", 0.1667, 0.3333, 0.5385], ["N", 0.3333, 0.6667, 0.5385], ["N", 0.3333, 0.1667, 0.5385], ["N", 0.5, 0.5, 0.5385], ["N", 0.6667, 0.8333, 0.5385], ["N", 0.5, 0.0, 0.5385], ["N", 0.6667, 0.3333, 0.5385], ["N", 0.8333, 0.6667, 0.5385], ["N", 0.8333, 0.1667, 0.5385], ["Ga", 0.0, 0.5, 0.4961], ["Ga", 0.1667, 0.8333, 0.4961], ["Ga", 0.0, 0.0, 0.4961], ["Ga", 0.1667, 0.3333, 0.4961], ["Ga", 0.3333, 0.6667, 0.4961], ["Ga", 0.3333, 0.1667, 0.4961], ["Ga", 0.5, 0.5, 0.4961], ["Ga", 0.6667, 0.8333, 0.4961], ["Ga", 0.5, 0.0, 0.4961], ["Ga", 0.6667, 0.3333, 0.4961], ["Ga", 0.8333, 0.6667, 0.4961], ["Ga", 0.8333, 0.1667, 0.4961], ["N", 0.1667, 0.6667, 0.4822], ["N", 0.3333, 1.0, 0.4822], ["N", 0.1667, 0.1667, 0.4822], ["N", 0.3333, 0.5, 0.4822], ["N", 0.5, 0.8333, 0.4822], ["N", 0.5, 0.3333, 0.4822], ["N", 0.6667, 0.6667, 0.4822], ["N", 0.8333, 1.0, 0.4822], ["N", 0.6667, 0.1667, 0.4822], ["N", 0.8333, 0.5, 0.4822], ["N", 0.0, 0.8333, 0.4822], ["N", 1.0, 0.3333, 0.4822], ["Ga", 0.1667, 0.6667, 0.4397], ["Ga", 0.3333, 1.0, 0.4397], ["Ga", 0.1667, 0.1667, 0.4397], ["Ga", 0.3333, 0.5, 0.4397], ["Ga", 0.5, 0.8333, 0.4397], ["Ga", 0.5, 0.3333, 0.4397], ["Ga", 0.6667, 0.6667, 0.4397], ["Ga", 0.8333, 1.0, 0.4397], ["Ga", 0.6667, 0.1667, 0.4397], ["Ga", 0.8333, 0.5, 0.4397], ["Ga", 0.0, 0.8333, 0.4397], ["Ga", 1.0, 0.3333, 0.4397], ["N", 0.0, 0.5, 0.4258], ["N", 0.1667, 0.8333, 0.4258], ["N", 0.0, 0.0, 0.4258], ["N", 0.1667, 0.3333, 0.4258], ["N", 0.3333, 0.6667, 0.4258], ["N", 0.3333, 0.1667, 0.4258], ["N", 0.5, 0.5, 0.4258], ["N", 0.6667, 0.8333, 0.4258], ["N", 0.5, 0.0, 0.4258], ["N", 0.6667, 0.3333, 0.4258], ["N", 0.8333, 0.6667, 0.4258], ["N", 0.8333, 0.1667, 0.4258], ["Ga", 0.0, 0.5, 0.3834], ["Ga", 0.1667, 0.8333, 0.3834], ["Ga", 0.0, 0.0, 0.3834], ["Ga", 0.1667, 0.3333, 0.3834], ["Ga", 0.3333, 0.6667, 0.3834], ["Ga", 0.3333, 0.1667, 0.3834], ["Ga", 0.5, 0.5, 0.3834], ["Ga", 0.6667, 0.8333, 0.3834], ["Ga", 0.5, 0.0, 0.3834], ["Ga", 0.6667, 0.3333, 0.3834], ["Ga", 0.8333, 0.6667, 0.3834], ["Ga", 0.8333, 0.1667, 0.3834], ["N", 0.1667, 0.6667, 0.3695], ["N", 0.3333, 1.0, 0.3695], ["N", 0.1667, 0.1667, 0.3695], ["N", 0.3333, 0.5, 0.3695], ["N", 0.5, 0.8333, 0.3695], ["N", 0.5, 0.3333, 0.3695], ["N", 0.6667, 0.6667, 0.3695], ["N", 0.8333, 1.0, 0.3695], ["N", 0.6667, 0.1667, 0.3695], ["N", 0.8333, 0.5, 0.3695], ["N", 0.0, 0.8333, 0.3695], ["N", 1.0, 0.3333, 0.3695], ["H", 0.3333, 1.0, 0.3473], ["H", 0.1667, 0.1667, 0.3473], ["H", 0.3333, 0.5, 0.3473], ["H", 0.5, 0.8333, 0.3473], ["H", 0.6667, 0.6667, 0.3473], ["H", 0.6667, 0.1667, 0.3473], ["H", 0.8333, 0.5, 0.3473], ["H", 0.0, 0.8333, 0.3473], ["H", 1.0, 0.3333, 0.3473], ["Ga", 0.0004, 0.5044, 0.998], ["Ga", 0.1702, 0.839, 0.0009], ["Ga", 0.0002, 0.9988, 0.0069], ["Ga", 0.1638, 0.3292, 0.9971], ["Ga", 0.3349, 0.6649, 0.9976], ["Ga", 0.3375, 0.1669, 0.0018], ["Ga", 0.5025, 0.4978, 0.999], ["Ga", 0.6639, 0.8307, 0.001], ["Ga", 0.5008, 0.9991, 0.0001], ["Ga", 0.6687, 0.3342, 0.0009], ["Ga", 0.8345, 0.666, 0.0006], ["Ga", 0.8299, 0.1652, 0.9981], ["N", 0.1695, 0.6683, 0.0125], ["N", 0.3364, 0.0004, 0.0147], ["N", 0.1679, 0.1672, 0.0138], ["N", 0.3316, 0.4956, 0.0118], ["N", 0.4969, 0.8294, 0.0142], ["N", 0.5028, 0.3347, 0.0153], ["N", 0.6673, 0.6659, 0.0139], ["N", 0.8335, 0.0011, 0.0139], ["N", 0.6674, 0.1664, 0.0141], ["N", 0.8358, 0.5005, 0.0144], ["N", 0.001, 0.8336, 0.0156], ["N", 0.9991, 0.3342, 0.0114], ["Ga", 0.1674, 0.6663, 0.0554], ["Ga", 0.3343, 1.0, 0.0566], ["Ga", 0.1685, 0.1689, 0.0568], ["Ga", 0.3333, 0.4996, 0.055], ["Ga", 0.4985, 0.8323, 0.0561], ["Ga", 0.5013, 0.3345, 0.0567], ["Ga", 0.6664, 0.6659, 0.0561], ["Ga", 0.8317, 0.0005, 0.0568], ["Ga", 0.6666, 0.1667, 0.0561], ["Ga", 0.8338, 0.4997, 0.0562], ["Ga", 1.0, 0.8318, 0.0575], ["Ga", 0.9997, 0.3338, 0.0549], ["N", 0.0, 0.5, 0.0702], ["N", 0.1667, 0.8333, 0.0702], ["N", 0.0, 0.0, 0.0702], ["N", 0.1667, 0.3333, 0.0702], ["N", 0.3333, 0.6667, 0.0702], ["N", 0.3333, 0.1667, 0.0702], ["N", 0.5, 0.5, 0.0702], ["N", 0.6667, 0.8333, 0.0702], ["N", 0.5, 0.0, 0.0702], ["N", 0.6667, 0.3333, 0.0702], ["N", 0.8333, 0.6667, 0.0702], ["N", 0.8333, 0.1667, 0.0702], ["Ga", 0.0, 0.5, 0.1127], ["Ga", 0.1667, 0.8333, 0.1127], ["Ga", 0.0, 0.0, 0.1127], ["Ga", 0.1667, 0.3333, 0.1127], ["Ga", 0.3333, 0.6667, 0.1127], ["Ga", 0.3333, 0.1667, 0.1127], ["Ga", 0.5, 0.5, 0.1127], ["Ga", 0.6667, 0.8333, 0.1127], ["Ga", 0.5, 0.0, 0.1127], ["Ga", 0.6667, 0.3333, 0.1127], ["Ga", 0.8333, 0.6667, 0.1127], ["Ga", 0.8333, 0.1667, 0.1127], ["N", 0.1667, 0.6667, 0.1266], ["N", 0.3333, 1.0, 0.1266], ["N", 0.1667, 0.1667, 0.1266], ["N", 0.3333, 0.5, 0.1266], ["N", 0.5, 0.8333, 0.1266], ["N", 0.5, 0.3333, 0.1266], ["N", 0.6667, 0.6667, 0.1266], ["N", 0.8333, 1.0, 0.1266], ["N", 0.6667, 0.1667, 0.1266], ["N", 0.8333, 0.5, 0.1266], ["N", 0.0, 0.8333, 0.1266], ["N", 1.0, 0.3333, 0.1266], ["Ga", 0.1667, 0.6667, 0.1691], ["Ga", 0.3333, 1.0, 0.1691], ["Ga", 0.1667, 0.1667, 0.1691], ["Ga", 0.3333, 0.5, 0.1691], ["Ga", 0.5, 0.8333, 0.1691], ["Ga", 0.5, 0.3333, 0.1691], ["Ga", 0.6667, 0.6667, 0.1691], ["Ga", 0.8333, 1.0, 0.1691], ["Ga", 0.6667, 0.1667, 0.1691], ["Ga", 0.8333, 0.5, 0.1691], ["Ga", 0.0, 0.8333, 0.1691], ["Ga", 1.0, 0.3333, 0.1691], ["N", 0.0, 0.5, 0.1829], ["N", 0.1667, 0.8333, 0.1829], ["N", 0.0, 0.0, 0.1829], ["N", 0.1667, 0.3333, 0.1829], ["N", 0.3333, 0.6667, 0.1829], ["N", 0.3333, 0.1667, 0.1829], ["N", 0.5, 0.5, 0.1829], ["N", 0.6667, 0.8333, 0.1829], ["N", 0.5, 0.0, 0.1829], ["N", 0.6667, 0.3333, 0.1829], ["N", 0.8333, 0.6667, 0.1829], ["N", 0.8333, 0.1667, 0.1829], ["Ga", 0.0, 0.5, 0.2254], ["Ga", 0.1667, 0.8333, 0.2254], ["Ga", 0.0, 0.0, 0.2254], ["Ga", 0.1667, 0.3333, 0.2254], ["Ga", 0.3333, 0.6667, 0.2254], ["Ga", 0.3333, 0.1667, 0.2254], ["Ga", 0.5, 0.5, 0.2254], ["Ga", 0.6667, 0.8333, 0.2254], ["Ga", 0.5, 0.0, 0.2254], ["Ga", 0.6667, 0.3333, 0.2254], ["Ga", 0.8333, 0.6667, 0.2254], ["Ga", 0.8333, 0.1667, 0.2254], ["N", 0.1667, 0.6667, 0.2393], ["N", 0.3333, 1.0, 0.2393], ["N", 0.1667, 0.1667, 0.2393], ["N", 0.3333, 0.5, 0.2393], ["N", 0.5, 0.8333, 0.2393], ["N", 0.5, 0.3333, 0.2393], ["N", 0.6667, 0.6667, 0.2393], ["N", 0.8333, 1.0, 0.2393], ["N", 0.6667, 0.1667, 0.2393], ["N", 0.8333, 0.5, 0.2393], ["N", 0.0, 0.8333, 0.2393], ["N", 1.0, 0.3333, 0.2393], ["H", 0.3333, 1.0, 0.2614], ["H", 0.1667, 0.1667, 0.2614], ["H", 0.3333, 0.5, 0.2614], ["H", 0.5, 0.8333, 0.2614], ["H", 0.6667, 0.6667, 0.2614], ["H", 0.6667, 0.1667, 0.2614], ["H", 0.8333, 0.5, 0.2614], ["H", 0.0, 0.8333, 0.2614], ["H", 1.0, 0.3333, 0.2614], ["Ta", 0.3269, 0.6643, 0.9176], ["O", 0.3558, 0.4652, 0.7018], ["O", 0.0285, 0.4689, 0.7544], ["O", 0.1788, 0.8523, 0.6477], ["O", 0.9561, 0.8309, 0.7031], ["Ta", 0.4872, 0.826, 0.6687], ["O", 0.5397, 0.4521, 0.741], ["O", 0.3628, 0.1826, 0.9632], ["O", 0.5902, 0.4449, 0.9045], ["Ta", 0.4854, 0.7526, 0.779], ["O", 0.3329, 0.2971, 0.9164], ["O", 0.8573, 0.1683, 0.8502], ["O", 0.6756, 0.6722, 0.6987], ["O", 0.1283, 0.2288, 0.8106], ["Ta", 0.096, 0.8505, 0.7313], ["O", 0.3346, 0.6449, 0.9574], ["O", 0.9664, 0.9986, 0.6491], ["O", 0.3776, 0.9791, 0.8127], ["O", 0.475, 0.0856, 0.7326], ["O", 0.6278, 0.7402, 0.756], ["O", 0.3824, 0.9476, 0.8698], ["O", 0.1613, 0.3054, 0.6495], ["O", 0.4897, 0.9943, 0.6472], ["Ta", 0.3288, 0.3225, 0.6755], ["O", 0.942, 0.7089, 0.7554], ["O", 0.7874, 0.9398, 0.9144], ["O", 0.0454, 0.3945, 0.8359], ["O", 0.193, 0.7177, 0.9161], ["Ta", 0.5395, 0.7042, 0.8565], ["Ta", 0.8388, 0.3487, 0.6722], ["Ta", 0.5325, 0.1205, 0.8775], ["Ta", 0.1558, 0.2937, 0.9176], ["O", 0.6574, 0.2131, 0.8471], ["Ta", 0.5064, 0.3173, 0.9407], ["O", 0.2208, 0.9587, 0.7625], ["Ta", 0.4388, 0.3905, 0.8778], ["O", 0.3576, 0.6975, 0.8597], ["O", 0.451, 0.4466, 0.6474], ["Sr", 0.6276, 0.4653, 0.7945], ["O", 0.1496, 0.1878, 0.6955], ["Sr", 0.8477, 0.3301, 0.9254], ["O", 0.2193, 0.9901, 0.7027], ["Sr", 0.1787, 0.5544, 0.693], ["O", 0.5502, 0.7084, 0.8135], ["O", 0.3461, 0.6776, 0.6484], ["Sr", 0.8992, 0.684, 0.8585], ["O", 0.8485, 0.1897, 0.6492], ["Ta", 0.062, 0.2239, 0.846], ["O", 0.3689, 0.5949, 0.7551], ["Ta", 0.6506, 0.9758, 0.9379], ["Ta", 0.7972, 0.9947, 0.8754], ["O", 0.6198, 0.9083, 0.8551], ["O", 0.4855, 0.7363, 0.7023], ["O", 0.4449, 0.2734, 0.6983], ["O", 0.6855, 0.0915, 0.899], ["Ta", 0.8235, 0.821, 0.677], ["Ta", 0.3026, 0.8118, 0.8367], ["O", 0.453, 0.5863, 0.8929], ["Ta", 0.4102, 0.0356, 0.7732], ["O", 0.9431, 0.7247, 0.9083], ["O", 0.9984, 0.4877, 0.6495], ["Sr", 0.7038, 0.6897, 0.9258], ["Ta", 0.9243, 0.5377, 0.74], ["O", 0.6568, 0.8402, 0.6504], ["O", 0.5296, 0.5144, 0.8459], ["O", 0.1778, 0.4668, 0.9115], ["O", 0.4436, 0.233, 0.8651], ["O", 0.6629, 0.8384, 0.9618], ["O", 0.1313, 0.2836, 0.958], ["O", 0.3729, 0.877, 0.6912], ["O", 0.1351, 0.7151, 0.7231], ["O", 0.8777, 0.4459, 0.8789], ["O", 0.8679, 0.685, 0.962], ["O", 0.5276, 0.1873, 0.9148], ["O", 0.33, 0.1538, 0.6489], ["O", 0.9109, 0.5101, 0.6998], ["O", 0.7297, 0.7744, 0.8703], ["O", 0.3159, 0.7104, 0.8021], ["O", 0.5001, 0.8287, 0.9141], ["O", 0.705, 0.3412, 0.6464], ["Ta", 0.9857, 0.1556, 0.6767], ["O", 0.5163, 0.9866, 0.9612], ["O", 0.8018, 0.1394, 0.9586], ["Ta", 0.5255, 0.6036, 0.726], ["O", 0.8305, 0.7094, 0.6474], ["O", 0.9717, 0.3035, 0.6948], ["O", 0.4959, 0.2297, 0.7755], ["Sr", 0.1695, 0.4516, 0.7891], ["Ta", 0.0332, 0.7071, 0.9399], ["O", 0.7414, 0.4074, 0.7518], ["O", 0.8407, 0.9953, 0.6947], ["O", 0.1545, 0.862, 0.962], ["Ta", 0.3146, 0.9883, 0.6701], ["O", 0.9659, 0.0225, 0.8561], ["O", 0.8259, 0.476, 0.8209], ["O", 0.9987, 0.5312, 0.9578], ["O", 0.6692, 0.3396, 0.9609], ["O", 0.6902, 0.27, 0.702], ["Ta", 0.566, 0.2795, 0.7285], ["O", 0.2292, 0.3146, 0.8703], ["Ta", 0.855, 0.3576, 0.8448], ["O", 0.5251, 0.4852, 0.9599], ["O", 0.5119, 0.9301, 0.7704], ["O", 0.9843, 0.1877, 0.8999], ["O", 0.121, 0.7449, 0.84]]}, "definitions": "The barrier for holes is the channel's valence edge less the insulator's, and that for electrons is the insulator's conduction edge less the channel's. By our own rule, the glass's valence edge passes over one filled level for every 20 anions, which in oxides usually puts it 0.2 to 0.7 eV under the highest, and with nitrogen can put it further. Its conduction edge passes over up to as many empty levels that are spread over fewer than ten atoms.", "run_times": ["r²SCAN and HSE06 on the channel's crystal (4 atoms): 11 s on 16 vCPUs (Intel Xeon).", "melt, quench and vibrations of the glass with PET-MAD, 6 runs (96 atoms): 1,939 to 2,238 s each on 4 vCPUs (AMD EPYC).", "r²SCAN relaxation of the glass in the DFT code, 6 runs (96 atoms): 175 to 608 s each on 16 vCPUs (AMD EPYC, Intel Xeon).", "levels of the glass in the DFT code, once with HSE06 and twice with dielectric-dependent PBE0, 6 runs (96 atoms): 215 to 542 s each on 16 vCPUs (AMD EPYC, Intel Xeon).", "melt and quench of the insulator on the channel with PET-MAD, 10 runs (273 atoms): 1,073 to 4,986 s each on 16 vCPUs (AMD EPYC).", "r²SCAN relaxation of the stack in the DFT code, 10 runs (363 atoms): 387 to 642 s each on 16 vCPUs (AMD EPYC, Intel Xeon)."]}